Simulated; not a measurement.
{"formula": "Zn3AsBr3", "space_group": "Pm", "property": "relaxed structure and formation energy", "method": {"name": "r²SCAN+rVV10", "program": "dft"}, "notes": ["A learned potential took the relaxation's first steps, and DFT finished it. No distortion of lower symmetry was looked for, except any that an order of spins or orbitals brings, so the crystal may be unstable against one.", "The hull is built from a list of measured and predicted phases of these elements, in the same method. Most of those were relaxed by a learned potential and then loosely by DFT, which in a few left the potential's cell as it was.", "A label such as Zn1 counts that element's sites, in the structure's order.", "The formation energy is relative to hcp Zn, grey As and solid Br₂.", "Our list of phases has no other structure of this formula, so none was compared.", "The gap in r²SCAN+rVV10 is typically 20 to 30% too narrow, by our tests."], "structure": {"cell": {"a": 6.62, "b": 4.078, "c": 6.912, "beta": 89.69}, "sites": [["Zn", "1a", 0, 0, 0], ["Zn", "1a", 0.495, 0, 0.7299], ["Zn", "1b", 0.0364, 0.5, 0.5564], ["As", "1a", 0.1425, 0, 0.6887], ["Br", "1a", 0.637, 0, 0.0534], ["Br", "1b", 0.1207, 0.5, 0.1933], ["Br", "1b", 0.6453, 0.5, 0.5515]], "relaxed_in": "r²SCAN+rVV10", "before_relaxation": {"source": "a calculated one, made by putting other elements into a structure from the Materials Project or the Crystallography Open Database and relaxing it with the learned potential PET-OMat", "space_group": "Pm", "cell": {"a": 6.799, "b": 4.184, "c": 7.133, "beta": 90.38}, "sites": [["Zn", "1a", 0, 0, 0], ["Zn", "1a", 0.4897, 0, 0.7302], ["Zn", "1b", 0.0332, 0.5, 0.5641], ["As", "1a", 0.139, 0, 0.6932], ["Br", "1a", 0.6405, 0, 0.044], ["Br", "1b", 0.104, 0.5, 0.1996], ["Br", "1b", 0.6424, 0.5, 0.5609]]}}, "values": {"formation_energy_eV_per_atom": -0.721, "energy_above_hull_meV_per_atom": 0, "cohesive_energy_eV_per_atom": 2.52, "band_gap_eV": 1.62, "gap_is_direct": true, "least_direct_gap_eV": 1.62, "density_g_per_cm3": 4.55, "volume_Å3_per_atom": 26.65, "magnetic_order": "none", "dimensions_of_bonding": 3, "is_polar": true, "nearest_neighbours_Å": {"Zn–As": 2.34, "Zn–Br": 2.43}, "neighbours": {"Zn1 and Zn2": "1 As at 2.34 to 2.35 Å and 3 Br at 2.43 to 2.58 Å [ZnAsBr₃ tetrahedron, angles 103 to 122°]", "Zn3": "2 As at 2.34 Å and 2 Br at 2.57 and 2.59 Å [ZnAs₂Br₂ tetrahedron, angles 101 to 121°]", "As": "4 Zn (3 at 2.34 and 1 at 2.35 Å)", "Br1": "2 Zn at 2.43 Å (104° apart)", "Br2 and Br3": "3 Zn at 2.57 to 2.59 Å"}, "shortest_distances_of_other_pairs_Å": {"Zn–Zn": 3.69}, "lowest_mixture_of_other_formulas": [{"formula": "ZnBr2", "space_group": "I4_1/acd", "share_of_atoms": 0.643, "formation_energy_eV_per_atom": -1.011, "structure_is_from": "the Materials Project"}, {"formula": "Zn3As2", "space_group": "I4_1/acd", "share_of_atoms": 0.357, "formation_energy_eV_per_atom": -0.199, "structure_is_from": "the Materials Project"}], "energy_above_that_mixture_meV_per_atom": 0}, "notes_on_the_results": {"notes": ["Through their 1 As and 3 Br, Zn1 and Zn2 each share corners with 8 Zn (Zn–As/Br–Zn 104 to 116°). Through its 2 As and 2 Br, Zn3 shares corners with 10 Zn (Zn–As/Br–Zn 104 to 121°).", "The relaxed crystal is itself among the listed phases, one built by analogy with a form of Zn₃PBr₃.", "No moments survive from a start with parallel spins.", "The band gap is direct, at Γ."], "on_the_method": {"known_error": "On compounds with a large volume per atom in our tests, it missed measured formation enthalpies by 0.06 eV per atom and volumes by 1.7% on average. Its competing phases and elements may have used any of our builds. Put on one zero, their energies agreed within 0.13 meV per atom in nine of ten, but about one magnetic run in fifty ended in another state."}}, "run_times": {"relaxation_and_ground_state": ["The learned potential PET-MAD, first guess at the structure, which DFT may not use (7 atoms): 12 s on 4 vCPUs (AMD EPYC).", "r²SCAN+rVV10 single point, 2 runs (7 atoms): 17 s (192 k-points) and 23 s (48 k-points, spin-polarised) on 4 vCPUs (Intel Xeon).", "r²SCAN+rVV10 relaxation (7 atoms, 48 k-points, 6 steps): 19 s on 4 vCPUs (Intel Xeon).", "r²SCAN+rVV10 single point with band energies (7 atoms, 48 k-points, bands at 124 k-points): 12 s on 16 vCPUs (Intel Xeon).", "r²SCAN+rVV10 single point with band energies (7 atoms, 48 k-points, bands at 11 k-points): 13 s on 4 vCPUs (Intel Xeon).", "Together these used 8.8 vCPU-minutes."]}}